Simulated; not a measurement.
{"material": "amorphous SiO₂/largely crystalline HfO₂ with an oxide layer of 50% Gd and 50% Sc, at 3.6×10¹⁴ cations/cm²", "family": "thinner and thicker dipole layers between amorphous silica and largely crystalline hafnia", "design": {"dopant": "Gd", "codopant": "Sc", "share": 50, "cations": 4}, "added_cations_1e14_per_cm2": {"Gd": 1.81, "Sc": 1.81}, "method": "Learned potentials made this structure. NEP89 quenched the two films, and PET-MAD relaxed them, and then, with every mass set to 25 u, melted the middle of the stack at 5000 K, held it at 3200 K for 4.5 ps, cooled it to 1400 K in 9 ps and then to 100 K, and relaxed it. r²SCAN in VASP at 420 eV (PAW, Γ point, dipole correction) then relaxed it for up to 12 steps, towards 0.12 eV/Å. Atoms tagged 0 stayed where the potentials put them, and those tagged 2 moved as one body. A threshold shift is the vacuum step of a blank, which is the same stack with a layer of HfO₂, less this stack's. The learned potential is poor for open 4f shells, so it melted Y in place of Gd, and only the DFT relaxation tells the two apart. There Gd is trivalent, with its 4f electrons held in the core, so their levels are left out of the gap. Our DFT code has no PAW file of Eu, Gd or Yb with 4f in the core, so VASP calculated these cells. The undoped ones are our DFT code's. The blank's layer has as many cations as this one. What HSE06 adds to the blank is taken from a blank with eight. No cell was tested for whether bonds still join the silica to the hafnia.", "check_against_measurements": "At this dose the method failed its check. With La, Al and Y, mean shifts from the blank were 0.165 V off, where predicting no shift gives 0.166, though the three came out in the measured order. From the stack with no layer, which wasn't the check's zero, they were 0.05 V off. The measured values were interpolated or scaled from other doses, and the other elements and quantities are unchecked at this one. Measured with Gd alone, in other stacks: about −0.35 V from a cap of unknown dose, though +0.11 V without the gate's silicon overlayer (Caraveo-Frescas et al., Applied Physics Letters, 2012). Measured with Sc alone, in other stacks: −0.05 V for a whole film of its oxide, with fixed charge taken out (Adachi et al., ECS Transactions 11(4), 157, 2007).", "limits": "There is no silicon channel, gate metal or fixed charge, and the layer was put at the interface by hand. The potentials have no explicit long-range electrostatics. PET-MAD's energies favour large dipoles more than r²SCAN's do, so it probably exaggerates differences between layers. The slab's free faces can set its gap. The melt's height is fixed by an assumed volume for each oxide, which the added thickness mostly repeats.", "note": "This is one small glass. Its step scatters from glass to glass by 0.6 to 1.2 V, depending on the layer, so only the mean of many is a prediction. A state's shares are of its weight inside VASP's PAW spheres, and another division would give other shares.", "zero_of_the_shifts": "The blank only adds HfO₂ to HfO₂, which should shift nothing, yet its vacuum step lies 0.21 ± 0.05 V from that of the stack with no layer, for an unknown cause. So the zero of these shifts is unsure by about that much, and those from the blank were mostly more negative than the measured ones. This layer's mean shift is negative from the blank and positive from the stack with no layer, so the calculation doesn't show which way it moves a threshold.", "threshold_shift_of_all_cells_V": {"mean": -0.132, "standard_error": 0.083, "cells": 128, "mean_from_the_stack_with_no_layer": 0.081}, "r2SCAN": {"vacuum_step_hafnia_less_silica_eV": -1.255, "slab_gap_eV": 4.216, "highest_filled_state_shares": {"O": 0.91, "Si": 0.0, "Hf": 0.06, "Sc": 0.0, "Gd": 0.02}, "lowest_empty_state_shares": {"O": 0.11, "Si": 0.0, "Hf": 0.74, "Sc": 0.15, "Gd": 0.0}, "threshold_shift_V": 0.136, "largest_force_left_eV_per_angstrom": 0.427, "dopants": {"Gd": {"effective_coordination_number": 4.98, "oxygen_bond_angstrom": 2.255, "share_of_its_oxygens_on_Si": 0.45, "share_of_its_oxygens_on_Hf": 0.73}, "Sc": {"effective_coordination_number": 4.52, "oxygen_bond_angstrom": 2.073, "share_of_its_oxygens_on_Si": 0.1, "share_of_its_oxygens_on_Hf": 1.0}}, "Si_O_Si_bridges": 43, "oxygens_on_one_Si": 10, "O_O_bonds": 0}, "HSE06_on_that_structure": {"slab_gap_eV": 5.291}, "structure_from_the_learned_potentials": {"cell_angstrom": [10.5, 10.5, 28.0], "elements": "O O O O Si O O Si O O O Si O O Si O O Si O O O O O O O O O O Si O Si O Si O O Si O Si O O O O Si O Si O O Si O O Si Si Si O O Si O O O O O Si Si O Si Si O Si Si Si O O O O O O O O O O O Hf Hf O Hf Hf O O O O O O O O O O O O O Hf O Hf O Hf O O O Hf O O O O Hf O O O O O Hf O Hf O Hf Hf Hf Hf Hf Hf Hf Hf O O O Hf Hf O O Hf O O O Hf O Hf Sc O Gd O O O Sc O O Gd", "tags": "1011110101001111001100110100100110001000100101010101011100000001010010011121111122212121112221212222221212111222111122121121111121221222222211121111111111", "positions_angstrom": [[1.06, 1.966, 9.988], [8.316, 8.392, 5.552], [7.804, 1.656, 14.311], [3.939, 4.624, 12.252], [2.501, 4.101, 12.903], [8.841, 5.681, 12.889], [6.318, 6.711, 5.373], [5.724, 0.532, 12.201], [1.421, 1.264, 5.627], [5.396, 0.898, 10.637], [6.534, 1.057, 6.052], [5.37, 5.598, 6.065], [6.051, 8.953, 10.132], [4.424, 5.202, 9.733], [7.348, 9.049, 11.081], [1.337, 3.805, 11.756], [9.181, 1.003, 5.693], [1.27, 0.757, 8.924], [7.238, 10.323, 12.1], [9.816, 2.088, 12.176], [0.269, 9.429, 5.828], [5.67, 9.144, 5.86], [7.685, 7.798, 12.087], [3.112, 7.379, 9.141], [2.613, 5.385, 7.668], [6.427, 5.532, 11.529], [7.86, 4.992, 8.229], [8.038, 2.604, 7.41], [4.805, 5.586, 11.273], [3.978, 0.631, 5.828], [2.709, 4.539, 6.284], [8.779, 6.098, 10.24], [3.271, 8.036, 10.61], [3.137, 3.019, 6.581], [5.168, 0.045, 8.125], [8.206, 8.943, 8.452], [1.052, 9.942, 9.823], [0.126, 0.5, 6.21], [1.202, 4.577, 5.691], [2.591, 0.856, 7.997], [4.75, 9.862, 12.851], [9.595, 8.329, 7.873], [6.825, 8.054, 6.134], [4.334, 7.148, 11.467], [2.78, 1.459, 6.496], [3.643, 9.564, 10.188], [8.992, 4.563, 5.89], [7.96, 6.134, 11.661], [10.44, 6.802, 5.899], [2.848, 2.695, 13.676], [10.389, 5.257, 6.372], [1.097, 9.559, 11.403], [3.793, 6.082, 8.508], [10.132, 9.306, 12.003], [9.667, 3.728, 10.078], [9.352, 1.89, 13.752], [3.939, 5.173, 5.396], [8.042, 10.459, 7.886], [7.034, 8.044, 7.763], [0.086, 0.824, 7.823], [4.993, 6.322, 7.465], [9.786, 8.22, 6.258], [7.77, 4.099, 6.879], [8.518, 9.078, 10.006], [9.235, 4.966, 9.099], [5.032, 10.156, 9.667], [6.305, 4.276, 6.221], [5.329, 0.082, 6.502], [0.211, 2.892, 11.023], [7.97, 1.132, 6.775], [10.423, 5.112, 8.007], [1.91, 8.138, 11.454], [5.092, 8.656, 16.739], [2.043, 1.513, 17.787], [5.82, 7.162, 22.573], [9.757, 5.155, 16.592], [2.487, 9.096, 17.424], [4.831, 0.222, 18.748], [1.877, 5.163, 13.902], [4.78, 3.797, 19.048], [8.583, 1.91, 20.811], [1.863, 8.907, 22.199], [4.449, 0.158, 21.1], [9.869, 3.165, 14.601], [9.697, 3.66, 21.1], [3.589, 7.124, 17.003], [5.861, 5.405, 20.617], [9.578, 1.707, 16.848], [7.234, 3.85, 18.23], [10.137, 3.636, 18.828], [8.262, 7.156, 22.625], [3.01, 0.158, 22.624], [3.334, 5.408, 20.812], [3.242, 7.957, 15.119], [0.57, 7.16, 22.571], [7.195, 4.161, 15.43], [5.82, 3.658, 22.575], [0.612, 8.906, 20.614], [3.011, 3.658, 22.627], [1.862, 5.408, 22.199], [8.262, 0.157, 22.623], [7.115, 8.907, 22.2], [9.836, 0.083, 19.047], [1.863, 1.906, 22.199], [4.587, 0.311, 15.237], [0.611, 5.408, 20.613], [4.517, 2.221, 16.919], [1.412, 8.759, 15.744], [9.882, 7.094, 18.974], [3.334, 1.909, 20.811], [8.585, 8.907, 20.81], [8.582, 5.409, 20.809], [5.947, 8.788, 18.506], [10.49, 7.791, 14.48], [7.014, 1.7, 16.765], [4.56, 7.207, 18.939], [8.261, 3.659, 22.627], [5.861, 1.9, 20.617], [5.797, 2.202, 18.41], [0.61, 1.899, 20.615], [8.55, 3.562, 16.629], [1.911, 0.138, 12.304], [7.113, 1.906, 22.201], [8.284, 0.306, 15.987], [3.192, 0.769, 13.644], [6.008, 5.469, 18.472], [3.463, 0.398, 17.044], [0.285, 1.772, 18.466], [4.448, 3.659, 21.103], [9.187, 8.819, 18.342], [3.011, 7.157, 22.625], [5.862, 8.906, 20.617], [4.89, 5.649, 16.86], [9.699, 0.159, 21.098], [7.114, 5.408, 22.201], [3.334, 8.908, 20.81], [0.57, 3.66, 22.569], [4.449, 7.16, 21.1], [5.821, 0.159, 22.573], [0.57, 0.158, 22.571], [9.935, 9.288, 16.6], [9.138, 8.915, 13.621], [1.683, 6.56, 17.086], [9.699, 7.158, 21.098], [0.351, 5.561, 18.248], [2.08, 0.063, 15.233], [5.811, 2.618, 15.052], [7.215, 7.238, 18.459], [7.533, 9.816, 17.747], [5.276, 1.79, 13.063], [5.204, 9.002, 14.755], [9.738, 0.292, 14.268], [7.419, 9.263, 14.806], [10.344, 5.371, 14.415]]}, "structure_after_r2SCAN": {"cell_angstrom": [10.5, 10.5, 28.0], "elements": "O O O O Si O O Si O O O Si O O Si O O Si O O O O O O O O O O Si O Si O Si O O Si O Si O O O O Si O Si O O Si O O Si Si Si O O Si O O O O O Si Si O Si Si O Si Si Si O O O O O O O O O O O Hf Hf O Hf Hf O O O O O O O O O O O O O Hf O Hf O Hf O O O Hf O O O O Hf O O O O O Hf O Hf O Hf Hf Hf Hf Hf Hf Hf Hf O O O Hf Hf O O Hf O O O Hf O Hf Sc O Gd O O O Sc O O Gd", "tags": "1011110101001111001100110100100110001000100101010101011100000001010010011121111122212121112221212222221212111222111122121121111121221222222211121111111111", "positions_angstrom": [[1.106, 1.996, 9.963], [8.316, 8.392, 5.552], [7.912, 1.857, 14.284], [4.053, 4.635, 12.207], [2.594, 4.171, 12.828], [8.932, 5.734, 12.838], [6.318, 6.711, 5.373], [5.79, 0.674, 12.142], [1.421, 1.264, 5.627], [5.414, 0.955, 10.575], [6.534, 1.057, 6.052], [5.37, 5.598, 6.065], [6.096, 8.991, 10.162], [4.479, 5.224, 9.715], [7.406, 9.113, 11.097], [1.426, 3.899, 11.679], [9.181, 1.003, 5.693], [1.27, 0.757, 8.924], [7.289, 10.424, 12.066], [9.925, 2.172, 12.155], [0.269, 9.429, 5.828], [5.67, 9.144, 5.86], [7.75, 7.876, 12.119], [3.077, 7.354, 9.163], [2.613, 5.385, 7.668], [6.493, 5.631, 11.518], [7.86, 4.992, 8.229], [8.038, 2.604, 7.41], [4.88, 5.634, 11.242], [3.978, 0.631, 5.828], [2.709, 4.539, 6.284], [8.808, 6.144, 10.204], [3.27, 8.049, 10.612], [3.137, 3.019, 6.581], [5.168, 0.045, 8.125], [8.206, 8.943, 8.452], [1.063, 9.949, 9.821], [0.126, 0.5, 6.21], [1.202, 4.577, 5.691], [2.591, 0.856, 7.997], [4.791, 10.03, 12.815], [9.595, 8.329, 7.873], [6.825, 8.054, 6.134], [4.356, 7.176, 11.45], [2.78, 1.459, 6.496], [3.672, 9.563, 10.176], [8.992, 4.563, 5.89], [8.027, 6.222, 11.646], [10.44, 6.802, 5.899], [2.9, 2.76, 13.6], [10.389, 5.257, 6.372], [1.111, 9.6, 11.408], [3.793, 6.082, 8.508], [10.135, 9.4, 12.002], [9.696, 3.75, 10.074], [9.456, 2.052, 13.722], [3.939, 5.173, 5.396], [8.042, 10.459, 7.886], [7.034, 8.044, 7.763], [0.086, 0.824, 7.823], [4.993, 6.322, 7.465], [9.786, 8.22, 6.258], [7.77, 4.099, 6.879], [8.551, 9.095, 9.998], [9.235, 4.966, 9.099], [5.058, 10.168, 9.667], [6.305, 4.276, 6.221], [5.329, 0.082, 6.502], [0.292, 2.957, 10.987], [7.97, 1.132, 6.775], [10.423, 5.112, 8.007], [1.92, 8.178, 11.477], [5.184, 8.995, 16.716], [2.158, 1.705, 17.715], [6.055, 7.452, 22.485], [9.88, 5.357, 16.515], [2.638, 9.312, 17.415], [4.983, 0.505, 18.704], [2.041, 5.269, 13.83], [4.984, 4.114, 18.959], [8.817, 2.201, 20.723], [2.097, 9.198, 22.112], [4.684, 0.449, 21.012], [9.986, 3.346, 14.538], [9.931, 3.951, 21.012], [3.753, 7.41, 16.956], [6.096, 5.696, 20.529], [9.683, 1.948, 16.803], [7.383, 4.157, 18.08], [10.316, 3.904, 18.794], [8.497, 7.447, 22.538], [3.245, 0.448, 22.536], [3.568, 5.699, 20.724], [3.415, 8.198, 15.084], [0.804, 7.451, 22.484], [7.32, 4.412, 15.264], [6.055, 3.948, 22.487], [0.847, 9.197, 20.527], [3.245, 3.948, 22.54], [2.097, 5.698, 22.112], [8.496, 0.448, 22.536], [7.349, 9.198, 22.113], [9.998, 0.339, 18.97], [2.097, 2.196, 22.112], [4.652, 0.555, 15.167], [0.845, 5.699, 20.525], [4.622, 2.449, 16.876], [1.492, 8.889, 15.794], [10.078, 7.37, 18.891], [3.568, 2.2, 20.723], [8.819, 9.198, 20.723], [8.817, 5.7, 20.722], [6.088, 9.104, 18.45], [10.589, 7.98, 14.472], [7.13, 1.988, 16.687], [4.772, 7.486, 18.873], [8.496, 3.95, 22.539], [6.095, 2.19, 20.53], [5.934, 2.49, 18.314], [0.845, 2.19, 20.528], [8.643, 3.784, 16.468], [1.934, 0.188, 12.287], [7.348, 2.197, 22.114], [8.394, 0.554, 15.977], [3.214, 0.845, 13.61], [6.211, 5.77, 18.399], [3.588, 0.609, 16.983], [0.419, 2.031, 18.392], [4.682, 3.95, 21.016], [9.268, 9.059, 18.323], [3.245, 7.448, 22.537], [6.096, 9.196, 20.529], [5.098, 5.977, 16.792], [9.934, 0.45, 21.01], [7.348, 5.698, 22.114], [3.568, 9.199, 20.722], [0.805, 3.95, 22.481], [4.683, 7.45, 21.013], [6.055, 0.45, 22.485], [0.804, 0.449, 22.484], [10.039, 9.493, 16.58], [9.208, 9.093, 13.664], [1.804, 6.88, 16.923], [9.934, 7.449, 21.01], [0.477, 5.783, 18.156], [2.154, 0.197, 15.222], [5.867, 2.868, 14.941], [7.416, 7.593, 18.383], [7.655, 10.148, 17.726], [5.425, 1.968, 12.963], [5.328, 9.224, 14.715], [9.82, 0.46, 14.262], [7.513, 9.484, 14.814], [10.5, 5.59, 14.333]]}, "run_times": ["melt and quench of 2 cells with the learned potential PET-MAD, 64 runs (154 atoms): 2,725 to 5,747 s each on 4 vCPUs (AMD EPYC, Intel Xeon).", "r²SCAN relaxation in VASP, 128 runs (154 atoms): 889 to 4,118 s each on 16 vCPUs (AMD EPYC, Intel Xeon).", "HSE06 single point in VASP, 4 runs (154 atoms): 1,072 to 1,148 s each on 16 vCPUs (AMD EPYC, Intel Xeon)."]}